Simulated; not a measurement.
{"formula": "K3Tl2PaSe6", "space_group": "C2/m", "property": "Bader charges", "method": {"name": "r²SCAN+rVV10, with Bader's analysis of the density", "program": "our DFT code", "known_error": "In our tests on over 100 crystals, our DFT code's and VASP's mean charges of an element differed by 0.01 e in the median, and by about 0.3 e at most, in perchlorates, where our DFT code's match a calculation with all the electrons."}, "notes": ["A Bader charge is not an oxidation state: in a salt it's usually smaller, and in an alloy it also counts how the atoms share the space.", "Our own script averages the atoms' charges, and gives any maximum of the density on a bond between two like atoms of a non-metal or metalloid to those atoms.", "Electrons between the atoms, as in an electride, count as an atom's unless the density has a maximum there.", "The values leave out spin–orbit coupling.", "The remaining notes are on the crystal's structure and ground state.", "Few compounds of Pa have been made, so a missing competing phase is likelier than usual."], "structure": {"cell": {"a": 7.436, "b": 12.853, "c": 7.92, "beta": 108.08}, "sites": [["K", "2a", 0, 0, 0], ["K", "4g", 0, 0.3232, 0], ["Tl", "4h", 0, 0.1645, 0.5], ["Pa", "2d", 0, 0.5, 0.5], ["Se", "4i", 0.2665, 0, 0.7164], ["Se", "8j", 0.2245, 0.3458, 0.712]], "relaxed_in": "r²SCAN+rVV10", "starting_structure": "a calculated one from the Alexandria database"}, "values": {"mean_charges_e": {"K": 0.8, "Tl": 0.67, "Pa": 2.17, "Se": -0.98}, "mean_basin_volumes_Å3": {"K": 21.7, "Tl": 25.9, "Pa": 20.3, "Se": 37.1}}, "ground_state": {"method": "r²SCAN+rVV10", "program": "our DFT code", "energy_above_hull_meV_per_atom": 50, "magnetic_order": "none"}, "run_times": {"this_property": ["Our DFT code, r²SCAN+rVV10 single point with Bader charges (12 atoms, 256 k-points): 34 s on 16 vCPUs (AMD EPYC)."]}}